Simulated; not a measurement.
{"formula": "Nb2NiIr", "space_group": "P4/mmm", "property": "plasma frequency and Fermi velocity", "method": {"name": "r²SCAN", "program": "The DFT code and BoltzTraP2 26.3.1", "known_error": "In our tests on 28 metals, its plasma frequencies missed the measured ones by 13% in the median and were mostly too high, most of all in the magnets Fe and FeSn, at 1.7 and 2.6 times the measured."}, "notes": ["BoltzTraP2 interpolated the bands from 308 irreducible k-points. The sums over the Fermi surface are at 300 K, without spin–orbit coupling. The plasma frequency is Drude's, unscreened. All electrons are taken to have one mean free path λ, which isn't calculated. Correlations that make electrons heavier are left out."], "structure": {"cell": {"a": 3.922, "c": 3.892}, "sites": [["Nb", "2e", 0, 0.5, 0.5], ["Ni", "1a", 0, 0, 0], ["Ir", "1c", 0.5, 0.5, 0]], "relaxed_in": "r²SCAN", "starting_structure": "a calculated one from the Alexandria database"}, "values": {"plasma_frequency_eV": 6.51, "rms_fermi_velocity_1e5_m_per_s": 5.58, "resistivity_times_mean_free_path_1e-16_ohm_m2": 7.07, "lowest_plasma_frequency_eV": 6.4, "highest_plasma_frequency_eV": 6.73, "resistivity_times_mean_free_path_along_best_axis_1e-16_ohm_m2": 7.01, "resistivity_times_mean_free_path_along_worst_axis_1e-16_ohm_m2": 7.1}, "ground_state": {"method": "r²SCAN", "program": "dft", "energy_above_hull_meV_per_atom": 79, "magnetic_order": "none"}, "notes_on_the_results": {"notes": ["The plasma frequency is 6.40 eV in the ab plane and 6.73 along c, with a root mean square of 6.51. On their own k-mesh, these sums have 0.78 states per eV and atom at the Fermi level.", "The resistivity times λ is 7.10 × 10⁻¹⁶ Ω m² in the ab plane and 7.01 along c, with a harmonic mean of 7.07."]}, "run_times": {"this_property": ["r²SCAN single point with band energies, 3 runs (4 atoms, 686 k-points): from 11 s (bands at 128 k-points) to 17 s (bands at 320 k-points) on 4 vCPUs (AMD EPYC), summing to 43 s.", "BoltzTraP2, band interpolation and Boltzmann transport, 2 runs (4 atoms, 5 bands): 11 s (128 irreducible k-points) and 11 s (308 irreducible k-points) on 4 vCPUs (AMD EPYC).", "Together these used 4.3 vCPU-minutes."]}}